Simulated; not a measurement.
{"material": "amorphous In₈₀Al₁₃Zn₇ oxide", "nominal_atomic_percent": {"Al": 5.27, "In": 32.45, "O": 59.43, "Zn": 2.84}, "how_its_cells_were_made": "The learned potential PET-MAD-S 1.6 cooled 6 melts of about 101 atoms (starting temperature 2900 to 3400 K) at 71 to 190 K/ps, with its pressure corrected to DFT's, to 45% of their starting temperature, and then to 300 K in a few ps. VASP, in r²SCAN+rVV10 without spin, then relaxed each glass's atoms and volume at 0 K. Springs kept the hot anions from pairing. So fast a quench leaves more disorder than a real glass has, and the composition may really crystallise or unmix.", "cells": 6, "density": {"method": "The volume that VASP's r²SCAN+rVV10 gave after the learned potential's quench.", "known_error": "It was 4% from the measured density (root mean square) in 45 oxide glasses and dense films.", "g_per_cm3": 6.5}, "thermal_conductivity": {"method": "Calculated by the harmonic theory of Allen and Feldman, in r²SCAN+rVV10 without spin, by our plane-wave PAW DFT code. That relaxed each cell's atoms again at its volume, to 0.003 eV/Å, and found its force constants by perturbation theory, at 500 eV and Γ. They were interpolated to 4×4×4 wavevectors, with the long-ranged forces of the Born charges. A mode's diffusivity sums its couplings to the others by the heat flux, and we gave that sum's delta function a Gaussian's standard deviation of 1 to 1.1 meV, which is four spacings of the lower half of the modes. The modes have Bose–Einstein statistics, and the structure is frozen at every temperature. Anharmonicity, the long free paths of sound waves, any electrons' heat and a film's interfaces are left out.", "known_error": "It usually reads low, and it failed its check on films. For about 55 bulk oxide glasses at room temperature, it gave a median 0.8 of the measured value, and 0.65 to 1.1 for eight in ten. About a quarter of those were measured as diffusivities, which we multiplied by our own heat capacities. For 19 oxide and nitride films the median was 0.8 too, but that range was 0.5 to 1.6, and it predicted the changes between one laboratory's films no better than assuming none. In–Zn and In–Ga–Zn oxides read 0.45 to 0.75, and no oxide of Hf or Zr could be checked. Other temperatures are nearly unchecked, and the cold values can be much lower still, as Si₃N₄'s was at 100 K.", "numerical_tests": "In tests on three to fourteen oxide cells each, other k-points, a higher cutoff or HSE06 moved the value at 300 K by under 2%. Twice the atoms moved Al₂O₃'s by 2%, and SiO₂'s by −1 ± 8%. VASP's force constants, with our own sum, agreed within 3% in two cells.", "cautions": ["Some of these results are doubtful; see the notes after them."], "at_300_k_w_per_m_k": 0.798, "its_standard_error_over_the_cells": 0.02, "by_cell_at_300_k_w_per_m_k": {"1": 0.749, "2": 0.789, "3": 0.773, "4": 0.862, "5": 0.794, "6": 0.818}, "thermal_diffusivity_at_300_k_mm2_per_s": 0.316, "by_temperature_w_per_m_k": {"100 K": 0.443, "150 K": 0.585, "200 K": 0.684, "250 K": 0.751, "300 K": 0.798, "400 K": 0.853, "500 K": 0.882, "600 K": 0.9}, "notes_on_the_results": {"cautions": ["In cells 4 and 6, the Bragg reflections are near or over our limit for a glass, so there may be some crystalline order."]}}, "minimum_thermal_conductivity": {"method": "Cahill and Pohl's formula, for comparison, with the speeds of sound from Voigt's averages of VASP's r²SCAN+rVV10 elastic constants. For those a learned potential proposed how the ions follow a strain.", "known_error": "For about 75 oxides and nitrides, the value at 300 K was a median 1.0 times the measured one, and 0.7 to 1.6 for eight in ten. Such cells' Young's moduli average about a fifth under the measured ones, so the speeds are probably a tenth low.", "longitudinal_and_transverse_speeds_km_per_s": [5.26, 2.6], "at_300_k_w_per_m_k": 0.94, "at_high_temperature_w_per_m_k": 1.1}, "thermodynamics": {"method": "Our harmonic sums over the same r²SCAN+rVV10 modes of our DFT code, at constant volume.", "known_error": "They weren't checked against measurements. They leave out anharmonicity, expansion, the glass transition and the configurational entropy.", "heat_capacity_j_per_g_k": {"100 K": 0.171, "150 K": 0.25, "200 K": 0.312, "250 K": 0.356, "300 K": 0.388, "400 K": 0.428, "500 K": 0.451, "600 K": 0.464}, "vibrational_entropy_at_300_k_j_per_k_and_mole_of_atoms": 21.4, "zero_point_energy_mev_per_atom": 63.5}, "vibrations": {"method": "Our sums over the same harmonic r²SCAN+rVV10 modes and Allen–Feldman diffusivities of our DFT code, with the cells pooled. A participation ratio is 1 where all atoms share a mode's energy equally.", "known_error": "They weren't checked against measurements. In four cells of various glasses, VASP's wavenumbers agreed within about 5 cm⁻¹ (root mean square). So small a cell describes the lowest band poorly, and overstates a localised mode's participation ratio.", "columns": ["per cent of the modes", "their mean diffusivity in mm²/s", "per cent of the conductivity at 300 K", "their mean participation ratio at Γ", "per cent of the infrared intensity at Γ, by the Born charges of every cell"], "by_wavenumber_per_cm": {"0 to 50": [1.6, 0.98, 6.3, 0.19, 0.3], "50 to 100": [9.2, 0.473, 17.4, 0.27, 1.3], "100 to 150": [12.1, 0.407, 19.4, 0.3, 2.5], "150 to 200": [9.4, 0.364, 13.2, 0.34, 4.5], "200 to 250": [8.3, 0.26, 8.0, 0.36, 5.9], "250 to 300": [6.5, 0.207, 4.8, 0.32, 9.0], "300 to 350": [6.7, 0.237, 5.3, 0.3, 10.4], "350 to 400": [7.3, 0.271, 6.2, 0.31, 12.5], "400 to 450": [7.1, 0.277, 5.7, 0.31, 13.7], "450 to 500": [6.8, 0.265, 4.9, 0.29, 12.3], "500 to 550": [6.5, 0.239, 3.8, 0.27, 8.4], "550 to 600": [5.9, 0.193, 2.6, 0.23, 4.9], "600 to 650": [4.6, 0.145, 1.4, 0.15, 3.6], "650 to 700": [3.6, 0.091, 0.6, 0.09, 3.6], "700 to 750": [2.0, 0.066, 0.2, 0.07, 2.4], "750 to 800": [1.3, 0.063, 0.1, 0.05, 2.2], "800 to 850": [0.7, 0.064, 0.1, 0.05, 1.8], "850 to 900": [0.2, 0.02, 0.0, 0.03, 0.4], "900 to 950": [0.1, 0.012, 0.0, 0.03, 0.2]}}, "dielectric_response": {"method": "Perturbation theory in r²SCAN+rVV10 by our DFT code, on a shifted 2×2×2 mesh, with the ions' part from the harmonic modes at Γ. One soft mode can dominate that part in a cell, so these are medians over every cell.", "known_error": "These weren't themselves checked against measurements. In 356 oxide cells both constants were a median 2% above those of a method in VASP, whose static constant erred by about 25% against measured oxides. That one was 1.6 to 1.8 times too high for five of nine films with much La or Zr, and only 0.4 to 0.6 of the four highest measured constants, those of Nb₂O₅, SrTa₂O₆, LaLuO₃ and a bismuth borate.", "electronic_dielectric_constant": 4.33, "static_dielectric_constant": 15.7, "mean_born_charges_e": {"Al": 2.82, "In": 3.25, "O": -2.13, "Zn": 2.18}}, "notes_on_the_results": {"remarks": ["1 of the 6 melts showed Bragg peaks at first, and ended amorphous only when cooled again, faster."]}, "run_times": ["r²SCAN+rVV10 relaxation, perturbation theory with a field and Allen–Feldman sums in our DFT code, 6 runs (99 to 101 atoms): 601 to 724 s each on 16 vCPUs (AMD EPYC)."]}